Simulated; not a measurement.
{"formula": "MgWPd6", "space_group": "P4/mmm", "property": "orbital make-up of the electronic states", "method": {"name": "r²SCAN, with Löwdin's projections of the states", "program": "our DFT code", "known_error": "In our tests on 61 crystals, our DFT code and VASP agreed within 0.05 eV on a centre and 1 point on a share nine times in ten, but another choice of orbitals often changes a share by 10 to 60% of itself, and typically moves a centre by 0.1 eV, or by 0.3 for an early metal's d and 0.7 for a metal's p."}, "notes": ["Our DFT code projects the states on free atoms' orbitals, made orthogonal by Löwdin's method, and our own script averages over energy, so counts and shares are approximate.", "A shell's centre is the mean energy of the middle 80% of its filled states, over all its element's atoms, and its marks are the means around their 10% and 90% points. Its count includes its share of the bonds, so a formally empty shell has one too.", "Energies are from the Fermi level, and states are counted down to −12 eV, or −17 for W 5d. A shell may have gaps between its marks, so its centre is a mean and needn't be a level. Weight in a distant band can pull a mark far out, and the centre too.", "Densities of states are of both spins, and are converged to about 5%, except beside narrow peaks and in dips. Those at the Fermi level are averaged over about 0.1 eV, so beside a steep edge they take in its tail.", "The rest of the states lies in shells that aren't named, such as most elements' outer s, or in no orbital, as between the atoms. Most metals' empty p shells aren't projected on, so their neighbours' counts and shares take in part of that weight.", "These states are calculated without spin–orbit coupling, which would split W 5d."], "caution": "The crystal's structure or ground state is in some doubt; see the notes after the results.", "values": {"filled_shells": {"W 5d": {"electrons_per_atom": 4.7, "centre_eV": -3.68, "lower_mark_eV": -5.9, "upper_mark_eV": -0.8}, "Pd 4d": {"electrons_per_atom": 9.3, "centre_eV": -3.38, "lower_mark_eV": -5.5, "upper_mark_eV": -1.3}}, "states_at_the_fermi_level_per_eV_per_atom": 0.31, "mean_states_per_eV_per_atom_in_ranges_from_the_fermi_level": {"−1.5 to 0 eV": 0.71, "−0.3 to 0 eV": 0.2, "0 to 0.3 eV": 0.43, "0 to 1.5 eV": 0.72}, "shares_at_the_fermi_level_percent": {"W 5d": 51, "Pd 4d": 32, "the rest": 17}, "states_at_the_fermi_level_per_eV_per_atom_of_its_element": {"W 5d": 1.25, "Pd 4d": 0.13}}, "structure": {"cell": {"a": 3.908, "c": 7.853}, "sites": [["Mg", "1a", 0, 0, 0], ["W", "1b", 0, 0, 0.5], ["Pd", "1c", 0.5, 0.5, 0], ["Pd", "1d", 0.5, 0.5, 0.5], ["Pd", "4i", 0, 0.5, 0.2606]], "relaxed_in": "r²SCAN", "starting_structure": "a calculated one from the Alexandria database"}, "ground_state": {"method": "r²SCAN", "program": "our DFT code", "energy_above_hull_meV_per_atom": 13, "magnetic_order": "none"}, "notes_on_the_results": {"notes": ["Within 1.5 eV of the Fermi level the density of states, per eV and atom and averaged over about 0.1 eV, is highest (1.19) at −0.90 eV. Within 1.5 eV of the Fermi level it is lowest (0.14) at −0.25 eV.", "The remaining notes are on the crystal's structure and ground state.", "The crystal lies 13 meV per atom above another structure of this formula, one built by analogy with a form of MgPd₆Sb, in space group P4/mmm too but with its atoms arranged differently."]}, "run_times": {"this_property": ["Our DFT code, r²SCAN single point with density of states (8 atoms, 405 k-points, 2,601-point k-mesh for the density of states): 14 s on 16 vCPUs (AMD EPYC)."]}}